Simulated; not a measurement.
{"formula": "TiSnO3", "space_group": "P2_1/m", "property": "point defect", "of": {"defect": "Ti vacancy"}, "method": {"name": "HSE06 supercell at one k-point, with the atoms held where r²SCAN+rVV10 left them after a search in PBEsol, and corrected for its size", "program": "VASP 6.6.1, with our DFT code for the band gap and the permittivities, and pydefect 0.10.1 for the correction"}, "notes": ["Charges from +2 to −4 were calculated, in a supercell of 60 atoms whose images lie 9.6 Å apart. There, at one mean-value k-point, away from Γ, VASP relaxed 47 defect structures with PBEsol, and then, with r²SCAN+rVV10, the best at each charge that the defect held. A relaxation stops, often at its first step in the second functional, once it is predicted to gain under 4 meV more in the first or 8 meV in the second, and that gain is counted. One that runs out of steps may have up to 50 meV left. The size correction (after Kumagai and Oba) uses a static permittivity of 11 to 38 by axis.", "VASP then ran HSE06 on seven of the defect's structures and on the perfect cell, with the atoms held. Those are the states that were stable in r²SCAN or might become so, and the hybrid hasn't tested any other charge. The valence-band top is the perfect cell's highest level, moved by r²SCAN's step from its k-point to the true top, and the gap of 3.1 eV is HSE06's by our DFT code. These values leave out spin–orbit coupling, which hardly changes the ground state's gap.", "Only the nearest neighbours are listed, so longer bonds may be left out.", "The remaining notes are on the crystal's structure and ground state.", "The gap in r²SCAN+rVV10 is typically 20 to 30% too narrow, by our tests."], "caution": "Some of these results are doubtful; see the notes after them.", "values": {"host_band_gap_eV": 3.09, "stable_charges": [1, 0, -2, -4], "further_charges_may_be_stable": true, "transition_levels": [{"charges": "+1/0", "above_valence_band_eV": 0.44, "below_conduction_band_eV": 2.65}, {"charges": "0/-2", "above_valence_band_eV": 0.79, "below_conduction_band_eV": 2.29}, {"charges": "-2/-4", "above_valence_band_eV": 2.31, "below_conduction_band_eV": 0.78}]}, "structure": {"cell": {"a": 6.151, "b": 3.658, "c": 6.702, "beta": 111.4}, "sites": [["Ti", "2e", 0.0178, 0.25, 0.1936], ["Sn", "2e", 0.4196, 0.25, 0.7225], ["O", "2e", 0.0532, 0.25, 0.902], ["O", "2e", 0.3091, 0.25, 0.3865], ["O", "2e", 0.8059, 0.25, 0.3269]], "relaxed_in": "r²SCAN+rVV10", "starting_structure": "a calculated one from the Alexandria database"}, "ground_state": {"method": "r²SCAN+rVV10", "program": "our DFT code", "energy_above_hull_meV_per_atom": 68, "magnetic_order": "none"}, "notes_on_the_results": {"notes": ["As the Fermi level rises through the gap, the defect's charge goes from +1 to 0, then −2, then −4. (+1/0) lies 0.44 eV above the valence-band top and 2.65 eV below the conduction-band bottom. (0/−2) lies 0.79 eV above the valence-band top and 2.29 eV below the conduction-band bottom. It takes more than one electron at once (negative U), and there the charge −1 lies 0.22 eV higher. (−2/−4) lies 2.31 eV above the valence-band top and 0.78 eV below the conduction-band bottom. It takes more than one electron at once (negative U), and there the charge −3 lies 1.08 eV higher.", "Counting from the valence-band top, the study from r²SCAN+rVV10's energies, in the same gap, has (+1/0) at 0.38 eV; (0/−2) at 0.71 eV; (−2/−4) at 2.17 eV.", "At a charge of −4, one O atom nearby moves 1.1 Å away from the site, and then has 1 Ti at 2.10 Å, 2 Sn at 2.10 to 2.25 Å and 1 O at 2.49 Å. At a charge of −2, one Sn atom nearby moves 2.6 Å towards the site, and then has 6 O at 1.95 to 2.29 Å. At a charge of 0, one Sn atom nearby moves 2.7 Å towards the site, and then has 6 O at 1.99 to 2.27 Å. At a charge of +1, with one unpaired electron and 47% of the atoms' spin on one Sn, one Sn atom nearby moves 2.6 Å towards the site, and then has 6 O at 1.99 to 2.30 Å.", "At a charge of +2 and −2 at least one starting structure didn't settle, or rearranged the whole cell, and is left out. At a charge of −2 or above, the vacancy's holes can bond the anions around it in many ways. So further starting structures brought those anions together, or moved one towards the empty site. The most promising new structures, if any, were also relaxed in r²SCAN+rVV10, and count where it finds them clearly lower. A still lower one isn't ruled out.", "The study in r²SCAN has these doubts, which the hybrid hasn't tested. With the Fermi level at the valence-band top, Sn on Ti's site and a distant vacancy of Sn together cost 1.0 eV less, so there this vacancy may turn into such a pair.", "In the study in r²SCAN, the last hole at a charge of +1 is bound hardly more deeply, if at all, than one that traps itself in the perfect crystal, which gains perhaps 0.30 eV with its self-interaction avoided. So it may belong or pass to the host, and that charge may not be stable. In such a compound of Ti, HSE06's gap may be too wide as well as too narrow, and the levels' depths err with it.", "The remaining notes are on the crystal's structure and ground state.", "Another structure of this formula, one from the Materials Project in space group R-3, lies 41 meV per atom below the crystal."], "on_the_method": {"known_error": "This sort of defect wasn't checked systematically, but donors' levels deeper than 0.1 eV were 0.3 eV from measured ones on average, and anion vacancies' 0.5 eV."}}, "run_times": {"this_property": ["Our DFT code, r²SCAN single point, 2 runs (10 atoms): 5 s (80 k-points) and 7 s (270 k-points) on 4 vCPUs (AMD EPYC).", "Our DFT code, r²SCAN single point with band energies, 2 runs (10 atoms, 80 k-points): 5 s (bands at 19 k-points) and 9 s (bands at 138 k-points) on 4 vCPUs (AMD EPYC).", "Our DFT code, HSE06 single point with band energies (10 atoms, 80 k-points, bands at 5 k-points): 61 s on 16 vCPUs (AMD EPYC).", "Our DFT code, r²SCAN single point with band energies (10 atoms, 128 k-points, bands at 4 k-points): 8 s on 4 vCPUs (AMD EPYC).", "Our DFT code, r²SCAN DFPT Γ-point phonons, permittivity and Born charges with their ground state (10 atoms, 96 k-points, further k-points of its own for the field's response): 33 s on 16 vCPUs (Intel Xeon).", "pydefect, finite-size charge corrections, 56 runs: 2 to 5 s each on 4 vCPUs, summing to 2.4 min.", "Its runs, timed or not, include those on the perfect crystal, and the semilocal search for the defect's structures."]}}